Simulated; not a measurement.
{"formula": "LiNp2I8", "space_group": "P-1", "property": "orbital make-up of the electronic states", "method": {"name": "r²SCAN+rVV10, with Löwdin's projections of the states", "program": "our DFT code", "known_error": "In our tests on 61 crystals, our DFT code and VASP agreed within 0.05 eV on a centre and 1 point on a share nine times in ten, but another choice of orbitals often changes a share by 10 to 60% of itself, and typically moves a centre by 0.1 eV, or by 0.3 for an early metal's d and 0.7 for a metal's p."}, "notes": ["Our DFT code projects the states on free atoms' orbitals, made orthogonal by Löwdin's method, and our own script averages over energy, so counts and shares are approximate.", "A shell's centre is the mean energy of the middle 80% of its filled states, over all its element's atoms, and its marks are the means around their 10% and 90% points. Its count includes its share of the bonds, so a formally empty shell has one too.", "Energies are from the valence-band top, and states are counted down to −12 eV, or −17 for Np 6d and I 5p. A shell may have gaps between its marks, so its centre is a mean and needn't be a level. Weight in a distant band can pull a mark far out, and the centre too.", "In reality the 5f states of Np are much changed by spin–orbit coupling and by correlation, which are left out, so their figures are only a rough guide.", "The shares of the highest filled and the lowest empty state are means over any states that are degenerate with them. Those within 0.3 eV can differ, since a flatter band nearby can outweigh that state.", "The rest of the states lies in shells that aren't named, such as most elements' outer s, or in no orbital, as between the atoms. Most metals' empty p shells aren't projected on, so their neighbours' counts and shares take in part of that weight.", "The d shell of Np is wide enough to take in part of the neighbours' states, so its weight in the filled states can be too high.", "These states are calculated without spin–orbit coupling, which would split I 5p.", "The remaining notes are on the crystal's structure and ground state.", "A partly filled 5f shell has several states in r²SCAN, and a calculation can end in one that is up to 0.1 eV per atom above the lowest, with another gap and another ranking of the magnetic orders.", "The ground state's moments on neptunium are the spins alone, without the orbital moments that spin–orbit coupling brings. The real moments on neptunium, and their order, may be quite different, or they may vanish.", "r²SCAN puts the filled 5f levels of neptunium too high and the empty ones too low, so the real gap may be much wider than r²SCAN's, as it was by 1.5 to 2 eV in our tests of three dioxides.", "The ground state leaves out spin–orbit coupling, which may narrow its gap.", "r²SCAN+rVV10 can choose the wrong magnetic order, or give one to a crystal that really has none."], "caution": "The crystal's structure or ground state is in some doubt; see the notes after the results.", "values": {"filled_shells": {"Np 6d": {"electrons_per_atom": 2.1, "centre_eV": null, "lower_mark_eV": null, "upper_mark_eV": -1.6}, "Np 5f": {"electrons_per_atom": 4.1, "centre_eV": -0.95, "lower_mark_eV": -1.9, "upper_mark_eV": -0.3}, "I 5p": {"electrons_per_atom": 5.2, "centre_eV": -2.12, "lower_mark_eV": -3.4, "upper_mark_eV": -1.0}}, "shares_within_0.3_eV_of_the_valence_band_top_percent": {"Np 5f": 78, "I 5p": 19, "Np 6d": 2, "the rest": 1}, "shares_within_0.3_eV_of_the_conduction_band_bottom_percent": {"Np 5f": 72, "I 5p": 26, "Np 6d": 1, "the rest": 1}, "shares_of_the_highest_filled_state_percent": {"Np 5f": 72, "I 5p": 26, "Np 6d": 1, "the rest": 1}, "shares_of_the_lowest_empty_state_percent": {"Np 5f": 79, "I 5p": 20, "Np 6d": 1, "the rest": 1}, "other_spins_edge_below_the_valence_band_top_eV": 0.68, "other_spins_edge_above_the_conduction_band_bottom_eV": 1.88, "top_and_bottom_have_opposite_spins": false}, "structure": {"cell": {"a": 7.854, "b": 7.944, "c": 8.453, "alpha": 86.71, "beta": 89.79, "gamma": 62.52}, "sites": [["Li", "1a", 0, 0, 0], ["Np", "2i", 0.2428, 0.0193, 0.635], ["I", "2i", -0.0015, 0.1977, 0.3247], ["I", "2i", 0.0515, 0.6716, 0.1842], ["I", "2i", 0.4343, 0.794, 0.9279], ["I", "2i", 0.4458, 0.2686, 0.5744]], "relaxed_in": "r²SCAN+rVV10", "starting_structure": "a calculated one from the Alexandria database"}, "ground_state": {"method": "r²SCAN+rVV10", "program": "our DFT code", "energy_above_hull_meV_per_atom": 58, "magnetic_order": "ferromagnetic", "kind_of_order_is_decided_in_this_method": false}, "notes_on_the_results": {"notes": ["Part of Np 6d lies far down, among the s bands, which pull its lower mark down to −12.3 eV, and can pull its centre too, which comes out at −3.66 eV, so neither is given as a value.", "The remaining notes are on the crystal's structure and ground state.", "The crystal's relaxation moved far from the starting structure.", "The magnetic order is undecided, since the lowest states are too close to rank with confidence.", "The gap depends on the order: in r²SCAN+rVV10 and on the same k-points, another state, with opposed spins and no net moment, has a gap of 0.22 eV."]}, "run_times": {"this_property": ["Our DFT code, r²SCAN+rVV10 single point with density of states (11 atoms, 5×5×5 k-mesh, 448-point k-mesh for the density of states, spin-polarised): 32 min on 16 vCPUs (Intel Xeon)."]}}